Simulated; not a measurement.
{"formula": "Co3Se4O10Cl2", "space_group": "C2/m", "property": "a calculation that gave no result", "of": {"calculation": "magnetocrystalline anisotropy", "settings": {"functional": "r2SCAN", "self-consistent": false}}, "method": {"name": "magnetocrystalline anisotropy, for the crystal as relaxed in r²SCAN+U (U = 2.3 eV on Co)", "program": "dft"}, "notes": ["The remaining notes are on the crystal's structure and ground state.", "In our tests on oxides, the gap in r²SCAN with a U missed measured ones by 0.5 eV on average, and was about as often too wide as too narrow.", "r²SCAN+U can choose the wrong magnetic order, or give one to a crystal that really has none."], "structure": {"cell": {"a": 7.261, "b": 13.992, "c": 5.88, "beta": 107.32}, "sites": [["Co", "2a", 0, 0, 0], ["Co", "4h", 0, 0.1285, 0.5], ["Se", "8j", 0.1521, 0.3386, 0.7749], ["Cl", "4i", 0.2103, 0, 0.7482], ["O", "4h", 0, 0.387, 0.5], ["O", "8j", 0.1403, 0.1085, 0.2363], ["O", "8j", 0.1877, 0.2253, 0.7126]], "relaxed_in": "r²SCAN+U (U = 2.3 eV on Co)", "starting_structure": "a calculated one from the Materials Project"}, "ground_state": {"method": "r²SCAN+U", "program": "dft", "energy_above_hull_meV_per_atom": 0, "magnetic_order": "ferrimagnetic"}, "notes_on_the_results": {"notes": ["The anisotropy is not settled, since the spins' response to spin–orbit coupling comes out unstable. An unstable response may be the method's fault, or the calculated collinear order may be no minimum."]}, "run_times": {"this_calculation": ["r²SCAN single point with force-theorem magnetic anisotropy, stopped by an error, 3 runs (19 atoms, 36 k-points, spin-polarised): 1.9 to 3.0 min each on 16 vCPUs (AMD EPYC), summing to 7.7 min."]}}